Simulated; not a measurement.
{"formula": "Cs3GdF6", "space_group": "I4/m", "property": "electric field gradients and quadrupole couplings", "method": {"name": "r²SCAN", "program": "dft", "known_error": "In our tests on 74 crystals, none a known magnet or with a U, 83 quadrupole couplings lay typically 10% from the measured ones, but small ones can be far off, and in four salts with nearly degenerate d orbitals Fe's Mössbauer splittings were mostly 1.6 to 3 times too large."}, "notes": ["The gradients are for atoms at rest. Vzz is the tensor's principal value of largest size. A coupling is the size of eQVzz/h, for the isotope's tabulated quadrupole moment Q (Stone, IAEA, INDC(NDS)-0833, 2021). A site's number counts its element's sites in the structure's order.", "Spin–orbit coupling is left out, which can move the gradients at and beside Gd. In our tests it moved some heavy elements' by next to nothing, and Bi's in Bi₂Se₃ by over half.", "The gradient at Gd is less sure than the known error says: in our tests on three metals, Gd's was 0.4 to 1.6 times the measured one.", "The gradients are those of the magnetic state, whose order, uneven filling of the orbitals or slight distortion can give a site a gradient or an asymmetry that the structure's symmetry forbids. Where it makes a site's atoms differ, the largest is given. An NQR line leaves out the hyperfine field of that order, which would split it.", "The remaining notes are on the crystal's structure and ground state.", "The gap of a halide in r²SCAN is typically 25 to 35% too narrow, by our tests.", "r²SCAN can choose the wrong magnetic order, or give one to a crystal that really has none."], "caution": "The crystal's structure or ground state is in some doubt; see the notes after the results.", "values": {"sites": {"Cs1": {"Vzz_1e21_V_per_m2": -0.42, "asymmetry": 0.0, "Vzz_axis": "along c (towards a neighbouring F)", "isotope": "133Cs", "quadrupole_coupling_size_MHz": 0.035, "highest_NQR_line_MHz": 0.007}, "Cs2": {"Vzz_1e21_V_per_m2": -11.1, "asymmetry": 0.0, "Vzz_axis": "along c", "isotope": "133Cs", "quadrupole_coupling_size_MHz": 0.918, "highest_NQR_line_MHz": 0.197}, "Gd": {"Vzz_1e21_V_per_m2": 1.31, "asymmetry": 0.0, "isotope": "155Gd", "quadrupole_coupling_size_MHz": 40.2, "highest_NQR_line_MHz": 20.1}, "F1": {"Vzz_1e21_V_per_m2": -0.37, "asymmetry": 0.0}, "F2": {"Vzz_1e21_V_per_m2": -0.63, "asymmetry": 0.09}}}, "structure": {"cell": {"a": 6.878, "c": 10.176}, "sites": [["Cs", "2a", 0, 0, 0], ["Cs", "4d", 0, 0.5, 0.25], ["Gd", "2b", 0, 0, 0.5], ["F", "4e", 0, 0, 0.2815], ["F", "8h", 0.2051, 0.3696, 0]], "relaxed_in": "r²SCAN", "starting_structure": "a calculated one from the Alexandria database"}, "ground_state": {"method": "r²SCAN", "program": "dft", "energy_above_hull_meV_per_atom": 9, "magnetic_order": "ferromagnetic", "kind_of_order_is_decided_in_this_method": false}, "notes_on_the_results": {"notes": ["The remaining notes are on the crystal's structure and ground state.", "Another structure of this formula, one built by analogy in space group P2_1/c, lies 7 meV per atom below the crystal.", "The magnetic order is undecided, since the lowest states are too close to rank with confidence.", "The gap depends on the order: in r²SCAN and on the same k-points, another state, with opposed spins and no net moment, has a gap that is 0.06 eV wider."]}, "run_times": {"this_property": ["r²SCAN single point with electric field gradients (10 atoms, 6×6×6 k-mesh, spin-polarised): 24 s on 16 vCPUs (Intel Xeon)."]}}